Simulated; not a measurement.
{"formula": "Nb2RhAu", "space_group": "P4/mmm", "property": "optical response and colour of a metal", "method": {"name": "r²SCAN", "program": "dft", "known_error": "In our tests on 21 metals, its reflectance near 633 nm missed the measured one by 4 percentage points in the median, but by 19 to 28 in copper, TiN and AuAl₂, and in an earlier test by 38 in VN."}, "notes": ["The spectrum is that of independent particles, without local fields or spin–orbit coupling. The free electrons' damping isn't calculated, but taken as 0.1 eV. The transitions between bands are smeared by 0.1 eV, and their lifetimes, which would smooth peaks and dips, are left out.", "A reflectance is a flat surface's at normal incidence, and the colour is that of its mirror reflection in daylight. They and ε are means over polarisations. The film is free-standing and has that mean ε, and the sunlight is AM1.5G. The sphere is far smaller than the wavelength, and a value for a range is a mean over photon energy. The dip is the lowest clear local minimum from 390 to 750 nm, and its place is only rough.", "r²SCAN puts the filled d bands of Au too high, so any transitions from them begin too low, in a true metal by some tenths of an eV.", "The lowest plasmon is taken as the first energy at which ε₁ rises through zero with an ε₂ under 2, or under 5 if that zero is sharp. The strongest peak of energy loss can lie far higher. Over 8 eV ε₁ often grazes zero, so the plasmon can be many eV wide, and another zero could have counted. Its energy hasn't been tested against measurement."], "structure": {"cell": {"a": 2.831, "c": 8.22}, "sites": [["Nb", "2g", 0, 0, 0.2332], ["Rh", "1c", 0.5, 0.5, 0], ["Au", "1d", 0.5, 0.5, 0.5]], "relaxed_in": "r²SCAN", "starting_structure": "a calculated one from the Alexandria database"}, "values": {"unscreened_plasma_energy_of_free_electrons_eV": 6.0, "least_unscreened_plasma_energy_over_polarisations_eV": 4.97, "polarisation_of_plasmon_and_onset": "across c", "lowest_plasmon_eV": 12.46, "interband_onset_eV": null, "reflectance_percent": {"450 nm": 54, "550 nm": 64, "633 nm": 64, "650 nm": 64}, "permittivity_at_633_nm": {"ε1": -8.0, "ε2": 28}, "dip_in_reflectance": {"wavelength_nm": 420, "reflectance_percent": 52}, "interband_ε2": {"0.5 eV": 85, "0.75 eV": 53, "1 eV": 52, "1.25 eV": 39, "1.5 eV": 34, "2 eV": 27, "3 eV": 17, "5 eV": 11}, "plasmonic_quality_−ε1/ε2_at_633_nm": 0.28, "colour_CIELAB": {"L*": 83, "a*": -1, "b*": 8, "C*": 8}, "sunlight_absorbed_by_an_opaque_piece_percent": 34, "daylight_through_a_10_nm_film_percent": 18, "width_of_hyperbolic_range_eV": 0.0, "absorption_of_a_small_sphere_in_water_um2_per_um3": {"400 to 700 nm": 13, "700 to 1350 nm": 3.7}, "mean_interband_ε2_from_800_to_2500_nm": 50}, "ground_state": {"method": "r²SCAN", "program": "dft", "energy_above_hull_meV_per_atom": 14, "magnetic_order": "none"}, "notes_on_the_results": {"notes": ["The free electrons' plasma energy is 6.00 eV (6.5 across c and 5.0 along c). The plasmon is given for light polarised across c, where the crystal conducts best. With the transitions between bands, the lowest plasmon lies at 12.46 eV, where that polarisation's ε₁ rises through zero and ε₂, with the free electrons' part, is 1.5.", "For light polarised across c, the ε₂ of the transitions between bands is already over 1 at 0.3 eV, the lowest energy that is looked at, so no onset is given. A clear window, in which it stays under 1 just above the plasmon, is looked for only where the plasmon lies under 5 eV.", "At 633 nm, by axis, ε is −13 + 30i across c and 2.1 + 24i along c. Depending on the polarisation, it reflects 69% across c and 55% along c, a contrast of 13 points by the unrounded values.", "The absorption of a small sphere of it in water has no strong, clear peak between 0.5 and 5 eV, but rises to 49 μm² per μm³ by 5 eV. The sphere's plasmon needs ε₁ near −3.5 and a small ε₂.", "From 2.51 eV to 3.89 eV, ε₁ is negative for one polarisation and positive for another, and that is the widest of several such stretches. But to count as hyperbolic it has to be larger in size than ε₂ in both, and no such range is 0.05 eV wide. Within that stretch it comes nearest at 3.46 eV, where ε is −4.3 + 18i across c and 3.4 + 15i along c."]}, "run_times": {"this_property": ["r²SCAN single point with independent-particle optics (4 atoms, 968 k-points, 484-point k-mesh for the optics, 69 bands, k·p interpolation between the k-points): 31 s on 4 vCPUs (AMD EPYC)."]}}